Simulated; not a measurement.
{"formula": "CeAuSb", "space_group": "P6_3/mmc", "property": "magnetic moments under pressure", "method": {"name": "r²SCAN+rVV10, from cells of slightly less and more volume with the shape and atoms relaxed, at 0 K", "program": "dft", "known_error": "In our tests of r²SCAN on three strongly magnetic metals, the net moment's fall with pressure was within 12% of the measured one in two of them, but three times too small in YFe₂, and in 29 crystals whose d ln m/d ln V was 1 or more, another meta-GGA found no magnetic order in half, and typically differed by a factor of two in the rest."}, "notes": ["The values leave out spin–orbit coupling.", "The remaining notes are on the crystal's structure and ground state.", "r²SCAN leaves the 4f electron of trivalent Ce at the Fermi level, which can make an insulator a metal. A partly filled 4f shell has several states in r²SCAN, and a calculation can end in one that is up to 0.1 eV per atom above the lowest.", "r²SCAN+rVV10 can give a metal moments that are too large, or that the real one lacks, and can choose the wrong order."], "caution": "Some of these results are doubtful; see the notes after them.", "structure": {"cell": {"a": 4.631, "c": 16.825}, "sites": [["Ce", "2a", 0, 0, 0], ["Ce", "2b", 0, 0, 0.25], ["Au", "4f", "1/3", "2/3", 0.1621], ["Sb", "4f", "1/3", "2/3", 0.6109]], "relaxed_in": "r²SCAN+rVV10", "starting_structure": "a measured one from the Crystallography Open Database"}, "values": {"log_moment_slope_with_log_volume": null, "hydrostatic_bulk_modulus_GPa": null}, "ground_state": {"method": "r²SCAN+rVV10", "program": "dft", "energy_above_hull_meV_per_atom": 0, "magnetic_order": "antiferromagnetic", "kind_of_order_is_decided_in_this_method": false}, "notes_on_the_results": {"notes": ["Under pressure the energy jumps in a strained cell, as it does where the electrons end in another state, so the numbers that follow may be far off, and don't count as results. With 2% less and more volume (steps of 0.02 in ln V), and the shape and atoms relaxed, in the same magnetic order, the pressure changes by +1.68 and −1.17 GPa, which is a bulk modulus of 71.2 GPa. Each 1% of volume changes a by 0.22% and c by 0.56%. The integral of the spin density's size, which is 0.38 μB per atom, changes by −0.19% when squeezed and by +0.88% when stretched, but some spins turn over, so no slope is given.", "Its elastic constants didn't settle whether the structure is mechanically stable, and these results are for it with its symmetry kept.", "The remaining notes are on the crystal's structure and ground state.", "Learned potentials relaxed some other structures of this formula and put them higher, and DFT didn't calculate them, so one may still be lower.", "The magnetic order is undecided, since the lowest states are too close to rank with confidence.", "The ground state's bands, in r²SCAN+rVV10, touch or overlap only slightly, and that functional can close a real gap."]}, "run_times": {"this_property": ["r²SCAN+rVV10 relaxation in a fixed cell, 7 runs (24 atoms, 162 k-points, spin-polarised): from 12 min (4 steps) to 54 min (7 steps) on 16 vCPUs, summing to 4.2 h.", "r²SCAN+rVV10 relaxation in a fixed cell (24 atoms, 162 k-points, spin-polarised, 3 steps): 86 min on 32 vCPUs (Intel Xeon).", "r²SCAN+rVV10 relaxation in a fixed cell, with its SCF unconverged (24 atoms, 162 k-points, spin-polarised): 22 min on 16 vCPUs (Intel Xeon).", "Together these used 119 vCPU-hours."]}}